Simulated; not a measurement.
{"series": "H going under TiSi(210)", "what_changes": "the coverage", "about": "These values are gathered from the members' own records, and the series may have further members that aren't given here. A pair of members is compared in the methods that have both. The methods disagree on it if two put it in opposite orders, each by more than any stated margin, and it's otherwise too close to tell if one is within that margin. Signs are counted likewise. A percentage is null where the mean size is within the margin. Agreement between methods doesn't show that they're right.", "quantities": [{"quantity": "the shallow state's energy over that on the face, in eV", "methods_and_checks": ["Plane-wave PAW DFT in VASP 6.6.1, with its usual datasets at 450 eV. rev-vdW-DF2 made the structures, from the proposals of the learned potential PET-MAD. RPBE, BEEF-vdW and r²SCAN+rVV10 are single points on those, with all lengths scaled to each one's own lattice. The face is an ideal one, in a small cell with no other defect, and energies are electronic unless they say otherwise. The shallow zone is the first 2 to 3 Å under the face, and the deep one the next as many. The values are for one atom going under, while any others stay on the face. Our check against measurements, mostly quoted ones, had only lone atoms in pure metals, with no halogen and only two on a lattice site. It added the interstitials' zero-point energies. For the deepest H's energy against the enthalpy of solution in the bulk, in 14 cases (H), rev-vdW-DF2 was off by a mean 0.11 eV (24% of their mean size), and by 21% in the changes between them, which met our mark. The first figure is 42% in RPBE, 52% in BEEF-vdW and 23% in r²SCAN+rVV10. For the face's state against the deepest, beside the enthalpy of segregation, in 15 cases (C, S, Si and H), rev-vdW-DF2 was off by a mean 0.29 eV (23% of their mean size), and by 56% in the changes between them, which missed our mark. The first figure is 25% in RPBE, 25% in BEEF-vdW and 30% in r²SCAN+rVV10. Those on a lattice site were off by 0.70 eV (50%) and 0.75 eV (79%), against measurements that we had marked beforehand as weak. For the barriers against measured ones, most of which are of diffusion in the bulk and were set beside the inner hop's, in 15 cases (C, H, N and O), rev-vdW-DF2 was off by a mean 0.24 eV (18% of their mean size), and by 34% in the changes between them, which missed our mark. The first figure is 17% in RPBE, 19% in BEEF-vdW and 19% in r²SCAN+rVV10."], "members": [{"member": "1.0 on each nm²", "rev-vdW-DF2": 0.08, "RPBE": 0.13, "BEEF-vdW": 0.14, "r²SCAN+rVV10": 0.1}, {"member": "10.3 on each nm²", "rev-vdW-DF2": -0.02, "RPBE": 0.05, "BEEF-vdW": 0.08, "r²SCAN+rVV10": 0.0}], "agreement": {"margin": 0.05, "all methods": {"on_each_member's_sign": {"agree": 1, "disagree": 0, "too_close_to_tell": 1}, "on_each_pair's_order": {"agree": 1, "disagree": 0}}, "RPBE against rev-vdW-DF2": {"on_each_member's_sign": {"agree": 1, "disagree": 0, "too_close_to_tell": 1}, "on_each_pair's_order": {"agree": 1, "disagree": 0}, "mean_difference": 0.06, "mean_absolute_difference_as_percent_of_the_mean_size": null, "mean_absolute_difference_in_changes_between_members_as_percent_of_their_mean_size": 20.0}, "BEEF-vdW against rev-vdW-DF2": {"on_each_member's_sign": {"agree": 1, "disagree": 0, "too_close_to_tell": 1}, "on_each_pair's_order": {"agree": 1, "disagree": 0}, "mean_difference": 0.08, "mean_absolute_difference_as_percent_of_the_mean_size": null, "mean_absolute_difference_in_changes_between_members_as_percent_of_their_mean_size": 40.0}, "r²SCAN+rVV10 against rev-vdW-DF2": {"on_each_member's_sign": {"agree": 1, "disagree": 0, "too_close_to_tell": 1}, "on_each_pair's_order": {"agree": 1, "disagree": 0}, "mean_difference": 0.02, "mean_absolute_difference_as_percent_of_the_mean_size": null, "mean_absolute_difference_in_changes_between_members_as_percent_of_their_mean_size": 0.0}}}, {"quantity": "the deep state's energy over that on the face, in eV", "methods_and_checks": ["Plane-wave PAW DFT in VASP 6.6.1, with its usual datasets at 450 eV. rev-vdW-DF2 made the structures, from the proposals of the learned potential PET-MAD. RPBE, BEEF-vdW and r²SCAN+rVV10 are single points on those, with all lengths scaled to each one's own lattice. The face is an ideal one, in a small cell with no other defect, and energies are electronic unless they say otherwise. The shallow zone is the first 2 to 3 Å under the face, and the deep one the next as many. The values are for one atom going under, while any others stay on the face. Our check against measurements, mostly quoted ones, had only lone atoms in pure metals, with no halogen and only two on a lattice site. It added the interstitials' zero-point energies. For the deepest H's energy against the enthalpy of solution in the bulk, in 14 cases (H), rev-vdW-DF2 was off by a mean 0.11 eV (24% of their mean size), and by 21% in the changes between them, which met our mark. The first figure is 42% in RPBE, 52% in BEEF-vdW and 23% in r²SCAN+rVV10. For the face's state against the deepest, beside the enthalpy of segregation, in 15 cases (C, S, Si and H), rev-vdW-DF2 was off by a mean 0.29 eV (23% of their mean size), and by 56% in the changes between them, which missed our mark. The first figure is 25% in RPBE, 25% in BEEF-vdW and 30% in r²SCAN+rVV10. Those on a lattice site were off by 0.70 eV (50%) and 0.75 eV (79%), against measurements that we had marked beforehand as weak. For the barriers against measured ones, most of which are of diffusion in the bulk and were set beside the inner hop's, in 15 cases (C, H, N and O), rev-vdW-DF2 was off by a mean 0.24 eV (18% of their mean size), and by 34% in the changes between them, which missed our mark. The first figure is 17% in RPBE, 19% in BEEF-vdW and 19% in r²SCAN+rVV10."], "members": [{"member": "1.0 on each nm²", "rev-vdW-DF2": 0.33, "RPBE": 0.36, "BEEF-vdW": 0.37, "r²SCAN+rVV10": 0.35}, {"member": "10.3 on each nm²", "rev-vdW-DF2": 0.13, "RPBE": 0.19, "BEEF-vdW": 0.22, "r²SCAN+rVV10": 0.15}], "agreement": {"margin": 0.05, "all methods": {"on_each_member's_sign": {"agree": 2, "disagree": 0}, "on_each_pair's_order": {"agree": 1, "disagree": 0}}, "RPBE against rev-vdW-DF2": {"on_each_member's_sign": {"agree": 2, "disagree": 0}, "on_each_pair's_order": {"agree": 1, "disagree": 0}, "mean_difference": 0.045, "mean_absolute_difference_as_percent_of_the_mean_size": 19.6, "mean_absolute_difference_in_changes_between_members_as_percent_of_their_mean_size": 15.0}, "BEEF-vdW against rev-vdW-DF2": {"on_each_member's_sign": {"agree": 2, "disagree": 0}, "on_each_pair's_order": {"agree": 1, "disagree": 0}, "mean_difference": 0.065, "mean_absolute_difference_as_percent_of_the_mean_size": 28.3, "mean_absolute_difference_in_changes_between_members_as_percent_of_their_mean_size": 25.0}, "r²SCAN+rVV10 against rev-vdW-DF2": {"on_each_member's_sign": {"agree": 2, "disagree": 0}, "on_each_pair's_order": {"agree": 1, "disagree": 0}, "mean_difference": 0.02, "mean_absolute_difference_as_percent_of_the_mean_size": 8.7, "mean_absolute_difference_in_changes_between_members_as_percent_of_their_mean_size": 0.0}}}, {"quantity": "the barrier from the face to the shallow state, in eV", "methods_and_checks": ["Plane-wave PAW DFT in VASP 6.6.1, with its usual datasets at 450 eV. rev-vdW-DF2 made the structures, from the proposals of the learned potential PET-MAD. RPBE, BEEF-vdW and r²SCAN+rVV10 are single points on those, with all lengths scaled to each one's own lattice. The face is an ideal one, in a small cell with no other defect, and energies are electronic unless they say otherwise. The shallow zone is the first 2 to 3 Å under the face, and the deep one the next as many. The values are for one atom going under, while any others stay on the face. Our check against measurements, mostly quoted ones, had only lone atoms in pure metals, with no halogen and only two on a lattice site. It added the interstitials' zero-point energies. For the deepest H's energy against the enthalpy of solution in the bulk, in 14 cases (H), rev-vdW-DF2 was off by a mean 0.11 eV (24% of their mean size), and by 21% in the changes between them, which met our mark. The first figure is 42% in RPBE, 52% in BEEF-vdW and 23% in r²SCAN+rVV10. For the face's state against the deepest, beside the enthalpy of segregation, in 15 cases (C, S, Si and H), rev-vdW-DF2 was off by a mean 0.29 eV (23% of their mean size), and by 56% in the changes between them, which missed our mark. The first figure is 25% in RPBE, 25% in BEEF-vdW and 30% in r²SCAN+rVV10. Those on a lattice site were off by 0.70 eV (50%) and 0.75 eV (79%), against measurements that we had marked beforehand as weak. For the barriers against measured ones, most of which are of diffusion in the bulk and were set beside the inner hop's, in 15 cases (C, H, N and O), rev-vdW-DF2 was off by a mean 0.24 eV (18% of their mean size), and by 34% in the changes between them, which missed our mark. The first figure is 17% in RPBE, 19% in BEEF-vdW and 19% in r²SCAN+rVV10."], "members": [{"member": "1.0 on each nm²", "rev-vdW-DF2": 0.49, "RPBE": 0.51, "BEEF-vdW": 0.53, "r²SCAN+rVV10": 0.54}, {"member": "10.3 on each nm²", "rev-vdW-DF2": 0.6, "RPBE": 0.62, "BEEF-vdW": 0.67, "r²SCAN+rVV10": 0.66}], "agreement": {"margin": 0.05, "all methods": {"on_each_member's_sign": {"agree": 2, "disagree": 0}, "on_each_pair's_order": {"agree": 1, "disagree": 0}}, "RPBE against rev-vdW-DF2": {"on_each_member's_sign": {"agree": 2, "disagree": 0}, "on_each_pair's_order": {"agree": 1, "disagree": 0}, "mean_difference": 0.02, "mean_absolute_difference_as_percent_of_the_mean_size": 3.7, "mean_absolute_difference_in_changes_between_members_as_percent_of_their_mean_size": 0.0}, "BEEF-vdW against rev-vdW-DF2": {"on_each_member's_sign": {"agree": 2, "disagree": 0}, "on_each_pair's_order": {"agree": 1, "disagree": 0}, "mean_difference": 0.055, "mean_absolute_difference_as_percent_of_the_mean_size": 10.1, "mean_absolute_difference_in_changes_between_members_as_percent_of_their_mean_size": 27.3}, "r²SCAN+rVV10 against rev-vdW-DF2": {"on_each_member's_sign": {"agree": 2, "disagree": 0}, "on_each_pair's_order": {"agree": 1, "disagree": 0}, "mean_difference": 0.055, "mean_absolute_difference_as_percent_of_the_mean_size": 10.1, "mean_absolute_difference_in_changes_between_members_as_percent_of_their_mean_size": 9.1}}}, {"quantity": "the barrier from the shallow state to the deep state, in eV", "methods_and_checks": ["Plane-wave PAW DFT in VASP 6.6.1, with its usual datasets at 450 eV. rev-vdW-DF2 made the structures, from the proposals of the learned potential PET-MAD. RPBE, BEEF-vdW and r²SCAN+rVV10 are single points on those, with all lengths scaled to each one's own lattice. The face is an ideal one, in a small cell with no other defect, and energies are electronic unless they say otherwise. The shallow zone is the first 2 to 3 Å under the face, and the deep one the next as many. The values are for one atom going under, while any others stay on the face. Our check against measurements, mostly quoted ones, had only lone atoms in pure metals, with no halogen and only two on a lattice site. It added the interstitials' zero-point energies. For the deepest H's energy against the enthalpy of solution in the bulk, in 14 cases (H), rev-vdW-DF2 was off by a mean 0.11 eV (24% of their mean size), and by 21% in the changes between them, which met our mark. The first figure is 42% in RPBE, 52% in BEEF-vdW and 23% in r²SCAN+rVV10. For the face's state against the deepest, beside the enthalpy of segregation, in 15 cases (C, S, Si and H), rev-vdW-DF2 was off by a mean 0.29 eV (23% of their mean size), and by 56% in the changes between them, which missed our mark. The first figure is 25% in RPBE, 25% in BEEF-vdW and 30% in r²SCAN+rVV10. Those on a lattice site were off by 0.70 eV (50%) and 0.75 eV (79%), against measurements that we had marked beforehand as weak. For the barriers against measured ones, most of which are of diffusion in the bulk and were set beside the inner hop's, in 15 cases (C, H, N and O), rev-vdW-DF2 was off by a mean 0.24 eV (18% of their mean size), and by 34% in the changes between them, which missed our mark. The first figure is 17% in RPBE, 19% in BEEF-vdW and 19% in r²SCAN+rVV10."], "members": [{"member": "1.0 on each nm²", "rev-vdW-DF2": 0.9, "RPBE": 0.85, "BEEF-vdW": 0.88, "r²SCAN+rVV10": 0.92}, {"member": "10.3 on each nm²", "rev-vdW-DF2": 0.89, "RPBE": 0.83, "BEEF-vdW": 0.88, "r²SCAN+rVV10": 0.91}], "agreement": {"margin": 0.05, "all methods": {"on_each_member's_sign": {"agree": 2, "disagree": 0}, "on_each_pair's_order": {"agree": 0, "disagree": 0, "too_close_to_tell": 1}}, "RPBE against rev-vdW-DF2": {"on_each_member's_sign": {"agree": 2, "disagree": 0}, "on_each_pair's_order": {"agree": 0, "disagree": 0, "too_close_to_tell": 1}, "mean_difference": -0.055, "mean_absolute_difference_as_percent_of_the_mean_size": 6.1, "mean_absolute_difference_in_changes_between_members_as_percent_of_their_mean_size": null}, "BEEF-vdW against rev-vdW-DF2": {"on_each_member's_sign": {"agree": 2, "disagree": 0}, "on_each_pair's_order": {"agree": 0, "disagree": 0, "too_close_to_tell": 1}, "mean_difference": -0.015, "mean_absolute_difference_as_percent_of_the_mean_size": 1.7, "mean_absolute_difference_in_changes_between_members_as_percent_of_their_mean_size": null}, "r²SCAN+rVV10 against rev-vdW-DF2": {"on_each_member's_sign": {"agree": 2, "disagree": 0}, "on_each_pair's_order": {"agree": 0, "disagree": 0, "too_close_to_tell": 1}, "mean_difference": 0.02, "mean_absolute_difference_as_percent_of_the_mean_size": 2.2, "mean_absolute_difference_in_changes_between_members_as_percent_of_their_mean_size": null}}}]}